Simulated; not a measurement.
{"formula": "Ti2CdC", "space_group": "P6_3/mmc", "property": "optical response and colour of a metal", "method": {"name": "r²SCAN", "program": "dft", "known_error": "In our tests on 21 metals, its reflectance near 633 nm missed the measured one by 4 percentage points in the median, but by 19 to 28 in copper, TiN and AuAl₂, and in an earlier test by 38 in VN."}, "notes": ["The spectrum is that of independent particles, without local fields or spin–orbit coupling. The free electrons' damping isn't calculated, but taken as 0.1 eV. The transitions between bands are smeared by 0.1 eV, and their lifetimes, which would smooth peaks and dips, are left out.", "A reflectance is a flat surface's at normal incidence, and the colour is that of its mirror reflection in daylight. They and ε are means over polarisations. The film is free-standing and has that mean ε, and the sunlight is AM1.5G. The sphere is far smaller than the wavelength, and a value for a range is a mean over photon energy. The dip is the lowest clear local minimum from 390 to 750 nm, and its place is only rough.", "The lowest plasmon is taken as the first energy at which ε₁ rises through zero with an ε₂ under 2, or under 5 if that zero is sharp. The strongest peak of energy loss can lie far higher. Over 8 eV ε₁ often grazes zero, so the plasmon can be many eV wide, and another zero could have counted. Its energy hasn't been tested against measurement.", "The remaining notes are on the crystal's structure and ground state.", "A real form can lie above another if it is made at high pressure or temperature. DFT can also misrank two forms, as r²SCAN puts rutile above anatase, and hcp Co above bcc."], "values": {"unscreened_plasma_energy_of_free_electrons_eV": 4.18, "least_unscreened_plasma_energy_over_polarisations_eV": 2.0, "polarisation_of_plasmon_and_onset": "across c", "lowest_plasmon_eV": 12.45, "interband_onset_eV": null, "reflectance_percent": {"450 nm": 46, "550 nm": 41, "633 nm": 47, "650 nm": 49}, "permittivity_at_633_nm": {"ε1": 0.36, "ε2": 14}, "dip_in_reflectance": {"wavelength_nm": 560, "reflectance_percent": 40}, "interband_ε2": {"0.5 eV": 45, "0.75 eV": 29, "1 eV": 24, "1.25 eV": 12, "1.5 eV": 16, "2 eV": 13, "3 eV": 13, "5 eV": 9.4}, "colour_CIELAB": {"L*": 71, "a*": 4, "b*": -3, "C*": 5}, "sunlight_absorbed_by_an_opaque_piece_percent": 48, "daylight_through_a_10_nm_film_percent": 34, "width_of_hyperbolic_range_eV": 0.0, "absorption_of_a_small_sphere_in_water_um2_per_um3": {"400 to 700 nm": 16, "700 to 1350 nm": 6.9}, "mean_interband_ε2_from_800_to_2500_nm": 23}, "structure": {"cell": {"a": 3.087, "c": 14.459}, "sites": [["Ti", "4f", "1/3", "2/3", 0.578], ["Cd", "2c", "1/3", "2/3", 0.25], ["C", "2a", 0, 0, 0]], "relaxed_in": "r²SCAN", "starting_structure": "a calculated one from the Materials Project"}, "ground_state": {"method": "r²SCAN", "program": "dft", "energy_above_hull_meV_per_atom": 14, "magnetic_order": "none"}, "notes_on_the_results": {"notes": ["The free electrons' plasma energy is 4.18 eV (4.9 across c and 2.0 along c). The plasmon is given for light polarised across c, where the crystal conducts best. That polarisation's ε₁ first rises through zero at 1.41 eV, but with an ε₂ of 12 that is too damped to count as a plasmon. The lowest zero that is sharp, or has little loss, is the plasmon at 12.45 eV.", "Up to 8 eV, the mean ε₂ of the transitions between bands has local peaks of 20 at 1.6 eV, 15 at 2.6 eV and 15 at 4.5 eV. For light polarised across c, the ε₂ of the transitions between bands is already over 1 at 0.3 eV, the lowest energy that is looked at, so no onset is given. A clear window, in which it stays under 1 just above the plasmon, is looked for only where the plasmon lies under 5 eV.", "Between 0.5 and 5 eV, a small sphere of it in water absorbs with its most prominent peak at 1.35 eV, where its cross-section for each volume is 11 μm² per μm³ and ε is −3.6 + 10i for the polarisation that absorbs most. By 5 eV that cross-section has risen further, to 53. The sphere's plasmon needs ε₁ near −3.5 and a small ε₂.", "From 0.77 eV to 1.40 eV, ε₁ is negative for one polarisation and positive for another, and that is the widest of several such stretches. But to count as hyperbolic it has to be larger in size than ε₂ in both, and no such range is 0.05 eV wide. Within that stretch it comes nearest at 1.12 eV, where ε is −21 + 17i across c and 11 + 17i along c.", "The remaining notes are on the crystal's structure and ground state.", "The crystal lies 14 meV per atom above another structure of this formula, one from Alexandria in space group R-3m."]}, "run_times": {"this_property": ["r²SCAN single point with independent-particle optics (8 atoms, 588 k-points, 57 empty bands): 6.9 min on 4 vCPUs (AMD EPYC)."]}}